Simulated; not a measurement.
{"formula": "Ti", "space_group": "Fmmm", "property": "lattice thermal conductivity", "of": {"temperature_K": 300}, "method": {"name": "harmonic phonons by finite displacements in r²SCAN", "program": "Our DFT code for the forces and phonopy 4.13 for the interpolation, with our own scripts for the force constants and sums", "known_error": "In our tests of r²SCAN, 11 of 136 crystals with a measured structure had an imaginary mode, and in 7 crystals whose lowest mode was at 20i to 73i cm⁻¹, VASP's lay within 9 cm⁻¹ of it."}, "notes": ["The electrons are smeared by 0.15 eV, which weakens any anomaly that comes from the Fermi surface.", "The k-points can move a metal's low modes far: in our tests a denser mesh raised one by half in one metal, and made a large imaginary one real in another.", "The spectrum is that of this magnetic state, and weak moments that the real metal lacks could hide an instability.", "Wavevectors q are in the reciprocal axes of the conventional cell.", "The remaining notes are on the crystal's structure and ground state.", "A non-collinear magnetic order, of which none was calculated, may be lower.", "r²SCAN can give a metal moments that are too large, or that the real one lacks, and can choose the wrong order."], "caution": "Some of these results are doubtful; see the notes after them.", "structure": {"cell": {"a": 3.405, "b": 4.309, "c": 4.805}, "sites": [["Ti", "4a", 0, 0, 0]], "relaxed_in": "r²SCAN", "starting_structure": "a calculated one from the Materials Project"}, "values": {"conductivity_W_per_m_K": null}, "ground_state": {"method": "r²SCAN", "program": "our DFT code", "energy_above_hull_meV_per_atom": 81, "magnetic_order": "antiferromagnetic"}, "notes_on_the_results": {"notes": ["No conductivity was calculated, since the Boltzmann equation needs every phonon to be real.", "The imaginary modes weren't calculated again with more k-points, although too few can make one where the bands are steep.", "There are imaginary modes at 2 of the 12 wavevectors that were calculated. The lowest calculated mode is 98i cm⁻¹ at the zone-boundary point q = (0, 1, 0). It moves the atoms mostly along c. So in r²SCAN the crystal would distort at 0 K, but that functional can invent such a mode in a magnetic metal. In our test it gave a stable ferromagnet (hcp Co) a mode of about 250i cm⁻¹ in two codes, where PBEsol has a real one at 266 cm⁻¹.", "The remaining notes are on the crystal's structure and ground state.", "The crystal's relaxation began in space group Im-3m with 1 atom in the primitive cell, and didn't keep that symmetry.", "The crystal lies 81 meV per atom above another structure of this formula, one from the Materials Project in space group P6/mmm.", "Against the structure on which the magnetic orders were first compared, the lowest one's relaxation strains the crystal by up to 7.8%."]}, "run_times": {"this_property": ["Our DFT code, r²SCAN single point, 3 runs (2 atoms, 6,400 k-points, spin-polarised): 14 to 26 s each on 4 vCPUs (AMD EPYC), summing to 58 s.", "Our DFT code, r²SCAN single point, 13 runs (spin-polarised): from 26 s (4 atoms, 3,200 k-points) to 3.1 min (8 atoms, 1,600 k-points) on 16 vCPUs (AMD EPYC), summing to 17 min.", "phonopy, phonon spectrum and thermal properties from given force constants (1 atom): 1 s on 4 vCPUs (Intel Xeon).", "phonopy, phonon density of states from given force constants (1 atom): 1 s on 4 vCPUs (Intel Xeon).", "Together these used 4.7 vCPU-hours."]}}